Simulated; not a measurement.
{"formula": "Y4N2S3", "space_group": "Pnnm", "property": "point defect", "of": {"defect": "interstitial Y"}, "method": {"name": "HSE06 supercell at one k-point, with the atoms held where r²SCAN left them after a search in PBEsol, and corrected for its size", "program": "VASP 6.6.1, with our DFT code for the band gap and the permittivities, and pydefect 0.10.1 for the correction"}, "notes": ["Charges from +3 to +1 were calculated, in a supercell of 72 atoms whose images lie 10.1 Å apart. There, at one mean-value k-point, away from Γ, VASP relaxed eight defect structures with PBEsol, and then, with r²SCAN, the best at each charge that the defect held. A relaxation stops, often at its first step in the second functional, once it is predicted to gain under 4 meV more in the first or 8 meV in the second, and that gain is counted. One that runs out of steps may have up to 50 meV left. The size correction (after Kumagai and Oba) uses a static permittivity of 14.9 to 16.5 by axis.", "Each charge's spin was chosen at a k-point that splits degenerate levels, and in PBEsol unless another came close there, so a higher one may be the true one. Only its likeliest places were calculated, so a lower one may have been missed. Only the nearest neighbours are listed, so longer bonds may be left out.", "The remaining notes are on the crystal's structure and ground state.", "The gap in r²SCAN is typically 20 to 30% too narrow, by our tests."], "caution": "Some of these results are doubtful; see the notes after them.", "structure": {"cell": {"a": 6.567, "b": 14.654, "c": 3.807}, "sites": [["Y", "4g", 0.213, 0.4366, 0], ["Y", "4g", 0.2849, 0.1552, 0], ["N", "4g", 0.1231, 0.5835, 0], ["S", "2a", 0, 0, 0], ["S", "4g", 0.2974, 0.7972, 0]], "relaxed_in": "r²SCAN", "starting_structure": "a calculated one from the Materials Project"}, "values": {"host_band_gap_eV": 2.13, "stable_charges": [3, 2, 1, 0], "further_charges_may_be_stable": true, "transition_levels": [{"charges": "+3/+2", "above_valence_band_eV": null, "below_conduction_band_eV": null}, {"charges": "+2/+1", "above_valence_band_eV": null, "below_conduction_band_eV": null}, {"charges": "+1/0", "above_valence_band_eV": null, "below_conduction_band_eV": null}]}, "ground_state": {"method": "r²SCAN", "program": "our DFT code", "energy_above_hull_meV_per_atom": 42, "magnetic_order": "none"}, "notes_on_the_results": {"notes": ["VASP then ran HSE06 on three of the defect's structures and on the perfect cell, with the atoms held. Those are the states that were stable in r²SCAN or might become so, and the hybrid hasn't tested any other charge. The valence-band top is the perfect cell's highest level, moved by r²SCAN's step from its k-point to the true top, and the gap of 2.1 eV is HSE06's by our DFT code.", "A carrier is widely spread in the hybrid. In so small a cell its exchange with itself and the size correction then make its level too deep, so that isn't settled.", "As the Fermi level rises through the gap, the defect's charge goes from +3 to +2, then +1, then 0. (+3/+2) isn't settled, and came out 1.72 eV above the valence-band top and 0.40 eV below the conduction-band bottom. (+2/+1) isn't settled, and came out 1.92 eV above the valence-band top and 0.20 eV below the conduction-band bottom. (+1/0) isn't settled: at a charge of 0, its electron might trap itself in so polar a crystal, and no distortion that would trap it was calculated. It isn't known whether the defect can turn negative.", "Counting from the valence-band top, the study from r²SCAN's energies, in the same gap, has (+3/+2) not settled; (+2/+1) not settled; (+1/0) not settled. Not all of that study's levels are settled.", "At a charge of +3, it has 1 N at 2.18 Å and 3 S at 2.53 to 2.65 Å, and 2 S atoms have moved 0.7 to 0.8 Å off their sites. At a charge of +2, with one unpaired electron and 60% of the atoms' spin on eight Y, it has 1 N at 2.19 Å and 3 S at 2.51 to 2.64 Å, and 2 S atoms have moved 0.7 to 0.8 Å off their sites. At a charge of +1, it has 1 N at 2.23 Å and 5 S at 2.69 to 2.88 Å.", "At a charge of +2 and +1 a carrier has a wide orbital, which in so small a cell gains up to 0.09 eV too much by exchange with itself, so it may be bound that much less. At a charge of +2 the structure wasn't relaxed in the hybrid, and may spread the electron too far in so polar a crystal, so its level may be deeper.", "The remaining notes are on the crystal's structure and ground state.", "The crystal lies 42 meV per atom above another structure of this formula, one from the Materials Project in space group C2/m."], "on_the_method": {"known_error": "This sort of defect wasn't checked systematically, but donors' levels deeper than 0.1 eV were 0.3 eV from measured ones on average, and anion vacancies' 0.5 eV."}}, "run_times": {"this_property": ["Our DFT code, r²SCAN single point (18 atoms, 24 k-points): 20 s on 4 vCPUs (Intel Xeon).", "Our DFT code, HSE06 single point with band energies (18 atoms, 40 k-points, bands at 3 k-points): 3.3 min on 16 vCPUs (Intel Xeon).", "Our DFT code, r²SCAN single point with band energies (18 atoms, 64 k-points, bands at 4 k-points): 29 s on 4 vCPUs (Intel Xeon).", "Our DFT code, r²SCAN DFPT Γ-point phonons, permittivity and Born charges with their ground state (18 atoms, 40 k-points, further k-points of its own for the field's response): 53 s on 16 vCPUs (Intel Xeon).", "pydefect, finite-size charge corrections, 17 runs: 2 to 3 s each on 4 vCPUs, summing to 37 s.", "Its runs, timed or not, include those on the perfect crystal, and the semilocal search for the defect's structures."]}}